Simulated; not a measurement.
{"formula": "Cu2MgSnTe4", "space_group": "I-42m", "property": "point defect", "of": {"defect": "Zn on Cu's site"}, "method": {"name": "HSE06 supercell at one k-point, with the atoms held where r²SCAN+rVV10 left them after a search in PBEsol, and corrected for its size", "program": "VASP 6.6.1, with our DFT code for the band gap and the permittivities, and pydefect 0.10.1 for the correction", "known_error": "Twenty donors' levels were 0.13 eV from measured ones on average, but the eight deeper than 0.1 eV were 0.3 off and the worst 1.2."}, "notes": ["Charges from +1 to −1 were calculated, in a supercell of 48 atoms whose images lie 11.6 Å apart. There, at one mean-value k-point, away from Γ, VASP relaxed seven defect structures with PBEsol, and then, with r²SCAN+rVV10, the best at each charge that the defect held. A relaxation stops, often at its first step in the second functional, once it is predicted to gain under 4 meV more in the first or 8 meV in the second, and that gain is counted. One that runs out of steps may have up to 50 meV left. The size correction (after Kumagai and Oba) uses a static permittivity of 11.1 to 12.1 by axis, from our DFT code's perturbation theory with r²SCAN. That functional gives this crystal a direct gap of only 0.41 eV, so the permittivity is a rough one, from a coarse k-mesh that avoids the points of high symmetry.", "Only the nearest neighbours are listed, so longer bonds may be left out.", "A shallow level's depth isn't the hybrid's own, since the model takes its mass and permittivity from the study in r²SCAN.", "The remaining notes are on the crystal's structure and ground state.", "The ground state's two gaps alone don't show whether spin–orbit coupling has inverted the bands.", "r²SCAN+rVV10 puts Cu's and Ag's filled d levels too high, so such a compound's gap is typically 0.6 to 1.1 eV too narrow, and can close.", "With spin–orbit coupling a gap in r²SCAN+rVV10 is usually too narrow, unless the bands are inverted, so it needn't be nearer the real one than the gap without."], "caution": "Some of these results are doubtful; see the notes after them.", "structure": {"cell": {"a": 6.197, "c": 12.299}, "sites": [["Cu", "4d", 0, 0.5, 0.25], ["Mg", "2a", 0, 0, 0], ["Sn", "2b", 0, 0, 0.5], ["Te", "8i", 0.2497, 0.2497, 0.1405]], "relaxed_in": "r²SCAN+rVV10", "starting_structure": "a calculated one from the Open Quantum Materials Database"}, "values": {"host_band_gap_eV": 0.93, "stable_charges": [1, 0], "transition_levels": [{"charges": "+1/0", "above_valence_band_eV": 0.9, "below_conduction_band_eV": 0.03, "kind": "shallow donor"}]}, "ground_state": {"method": "r²SCAN+rVV10", "program": "our DFT code", "energy_above_hull_meV_per_atom": 28, "magnetic_order": "none"}, "notes_on_the_results": {"notes": ["VASP then ran HSE06 on two of the defect's structures and on the perfect cell, with the atoms held. Those are the states that were stable in r²SCAN or might become so, and the hybrid hasn't tested any other charge. The valence-band top is the perfect cell's highest level, moved by r²SCAN's step from its k-point to the true top, and the gap of 0.9 eV is HSE06's by our DFT code. These values leave out spin–orbit coupling, which narrows the ground state's gap by 0.16 eV.", "As the Fermi level rises through the gap, the defect's charge goes from +1 to 0. (+1/0) is shallow: no deeper state of its electron was found, and a hydrogen-like model with a calculated band mass of 0.29 free-electron masses binds it by roughly 0.03 eV. No negative state was found to be stable in the gap.", "Counting from the valence-band top, the study from r²SCAN+rVV10's energies, in the same gap, has (+1/0) shallow, about 0.03 eV from the conduction-band bottom by a hydrogen-like model.", "At a charge of +1, it has 4 Te at 2.66 Å, where Cu had 4 Te at 2.57 Å.", "In HSE06 some of the charge is in a band at a charge of 0, so that state is left out.", "At a charge of −1 the extra electrons spread widely from each of the search's usual starting structures that settled in PBEsol, whose conduction band lies too low. So two distorted starting structures were relaxed again at a k-point where that band lies 0.22 eV higher. None gave a settled structure with those electrons localised in the gap. A DX centre isn't ruled out.", "These further numbers aren't settled. A state at a charge of 0 isn't counted, since some of the charge is in a band. If it is counted, then by HSE06's own states, at +1 and 0, (+1/0) lies 0.14 eV inside the conduction band. The energy of so spread an electron depends on the cell. At its one k-point, the perfect crystal's lowest empty level lies 0.37 eV above the conduction-band bottom, and the electron gains up to 0.09 eV by exchange with itself."]}, "run_times": {"this_property": ["Our DFT code, r²SCAN single point, 2 runs (8 atoms): 11 s (144 k-points) and 16 s (36 k-points) on 4 vCPUs (AMD EPYC).", "Our DFT code, r²SCAN single point with band energies, 3 runs (8 atoms): from 10 s (75 k-points, bands at 4 k-points) to 23 s (5×5×5 k-mesh, bands at 61 k-points) on 4 vCPUs (AMD EPYC), summing to 47 s.", "Our DFT code, HSE06 single point with band energies (8 atoms, 75 k-points, bands at 2 k-points): 76 s on 16 vCPUs (AMD EPYC).", "Our DFT code, HSE06 single point (8 atoms, 75 k-points): 31 s on 16 vCPUs (AMD EPYC).", "Our DFT code, r²SCAN DFPT permittivity and Born charges with their ground state (8 atoms, 32 k-points): 6.8 min on 4 vCPUs (AMD EPYC).", "Our DFT code, r²SCAN DFPT Γ-point phonons with their ground state (8 atoms, 32 k-points): 30 min on 4 vCPUs (AMD EPYC).", "pydefect, finite-size charge corrections, 7 runs: 2 to 3 s each on 4 vCPUs (AMD EPYC), summing to 19 s.", "Its runs, timed or not, include those on the perfect crystal, and the semilocal search for the defect's structures."]}}